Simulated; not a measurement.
{"formula": "K2Mn(SeO3)2", "space_group": "R-3m", "property": "lattice thermal conductivity", "of": {"temperature_K": 300}, "method": {"name": "the phonons' Boltzmann equation with three-phonon, four-phonon and isotope scattering but none by spins, and wave-like tunnelling between branches, on forces from r²SCAN+U", "program": "The DFT code, phono3py 4.13 and FourPhonon 1.3, with our own scripts for the force constants", "known_error": "In our test of r²SCAN near 300 K on 7 crystals with such strongly damped phonons, it was typically a factor of 1.4 from the measured value, and mostly too low. None of those was a metal or a magnet, or held hydrogen."}, "notes": ["The conductivity is a mean over directions, for the perfect lattice as it is at 0 K, whether or not that survives to this temperature.", "The force constants were fitted to the forces in 48 randomly displaced supercells, with Born charges found by perturbation theory with PBEsol+U, on the crystal as relaxed in that, with a U of 3.9 eV on Mn.", "The strongest bonds set the cubic forces' share, which says little of a loosely held atom.", "The carriers' medians are weighted by the heat that each mode carries, and that of the free path needn't be the product of the other two. These medians follow whichever modes still carry the heat, so more scattering can raise them.", "Branches are counted from the lowest at each wavevector.", "The phonons' mesh has 729 wavevectors, and a listed mode's share of the heat is that of all its equivalent wavevectors together. The modes nearest Γ also stand for the longer waves that the mesh misses, so their shares, and those of the lowest frequencies, depend on the mesh. The four-phonon rates are sampled at random, so the lifetime and share of a mode that is scattered mostly that way can be far off.", "Tunnelling between branches is in the conductivity, and is left out of the shares of the heat and of the medians.", "The heat capacity and the diffusivity too are the vibrations' alone.", "Wavevectors q are in the reciprocal axes of the conventional cell.", "The remaining notes are on the crystal's structure and ground state.", "In our tests on oxides of divalent Mn or Ni, the gap in r²SCAN with a U was mostly too narrow, by up to 1.8 eV.", "r²SCAN+U can choose the wrong magnetic order, or give one to a crystal that really has none."], "caution": "Some of these results are doubtful; see the notes after them.", "structure": {"cell": {"a": 5.619, "c": 18.651}, "sites": [["K", "6c", 0, 0, 0.1951], ["Mn", "3a", 0, 0, 0], ["Se", "6c", 0, 0, 0.3721], ["O", "18h", 0.1588, 0.8412, 0.59]], "relaxed_in": "r²SCAN+U (U = 1.7 eV on Mn)", "starting_structure": "a measured one from the Crystallography Open Database"}, "values": {"conductivity_W_per_m_K": 1.4, "conductivity_by_axis_W_per_m_K": {"a": 1.7, "b": 1.7, "c": 0.91}, "isotopically_pure_conductivity_W_per_m_K": 1.4, "conductivity_in_100_nm_grains_W_per_m_K": 1.3, "conductivity_by_axis_within_one_100_nm_grain_W_per_m_K": {"a": 1.6, "b": 1.6, "c": 0.81}, "frequency_below_which_heat_is_carried_in_100_nm_grains_cm-1": {"50%": 76, "90%": 235}, "percent_of_heat_by_the_lowest_three_branches_in_100_nm_grains": 53, "lattice_thermal_diffusivity_mm2_per_s": 0.65, "isochoric_heat_capacity_MJ_per_m3_K": 2.17, "heat_carriers": {"median_free_path_nm": 3.3, "median_speed_km_per_s": 2.4, "median_lifetime_ps": 1.3, "percent_of_heat_capacity_that_carries_half_the_heat": 2.6}, "frequency_below_which_heat_is_carried_cm-1": {"50%": 70, "90%": 221}, "percent_of_heat_by_frequency_cm-1": {"0 to 50": 39, "50 to 100": 30, "100 to 150": 14, "150 to 200": 4, "200 to 250": 3, "250 to 300": 1, "300 to 350": 0, "350 to 400": 1, "400 to 450": 0, "450 to 500": 1, "over 500": 4}, "percent_of_heat_by_branch": {"1": 16, "2": 27, "3": 14, "4": 7, "5": 5, "6": 5, "7 to 33": 26}, "modes_that_carry_the_most_heat": [{"branch": 3, "at": "q = (1/9, 0, 0)", "equivalent_wavevectors": 6, "frequency_cm-1": 42, "speed_km_per_s": 5.3, "lifetime_ps": 6.1, "percent_of_heat": 6.3}, {"branch": 2, "at": "q = (0, 1/9, 1/3)", "equivalent_wavevectors": 6, "frequency_cm-1": 28, "speed_km_per_s": 3.3, "lifetime_ps": 11, "percent_of_heat": 3.4}, {"branch": 2, "at": "q = (1/9, 0, 1/3)", "equivalent_wavevectors": 6, "frequency_cm-1": 28, "speed_km_per_s": 3.3, "lifetime_ps": 9.0, "percent_of_heat": 2.9}, {"branch": 2, "at": "q = (1/9, 0, 0)", "equivalent_wavevectors": 6, "frequency_cm-1": 23, "speed_km_per_s": 2.7, "lifetime_ps": 9.6, "percent_of_heat": 2.6}, {"branch": 1, "at": "q = (1/9, 0, 0)", "equivalent_wavevectors": 6, "frequency_cm-1": 15, "speed_km_per_s": 2.1, "lifetime_ps": 12, "percent_of_heat": 1.8}, {"branch": 1, "at": "q = (1/9, 1/9, 1/3)", "equivalent_wavevectors": 12, "frequency_cm-1": 36, "speed_km_per_s": 3.0, "lifetime_ps": 3.9, "percent_of_heat": 1.6}, {"branch": 3, "at": "q = (0, 1/9, 1/3)", "equivalent_wavevectors": 6, "frequency_cm-1": 45, "speed_km_per_s": 4.8, "lifetime_ps": 2.4, "percent_of_heat": 1.6}, {"branch": 3, "at": "q = (0, 0, 1/3)", "equivalent_wavevectors": 2, "frequency_cm-1": 27, "speed_km_per_s": 4.5, "lifetime_ps": 8.0, "percent_of_heat": 1.6}], "heat_capacity_weighted_anharmonic_linewidth_percent_of_frequency": 6.5, "that_linewidth_without_four_phonon_scattering_percent": 3.8, "cubic_forces_at_classical_thermal_displacements_percent_of_harmonic": 17, "four_phonon_percent_of_heat_carrying_phonons_scattering": 36, "tunnelling_percent_of_conductivity": 25}, "ground_state": {"method": "r²SCAN+U", "program": "dft", "energy_above_hull_meV_per_atom": 0, "magnetic_order": "antiferromagnetic"}, "notes_on_the_results": {"notes": ["The forces are those of the antiferromagnetic state that was calculated, at 0 K. Its spins then have less symmetry than the crystal, so the fit averages the force constants over their domains, and misses the harmonic forces by 0.4%. Heat that the spins carry is left out, and so is their scattering of phonons. That scattering would lower the lattice's part, above all where the spins are disordered. In our test at 300 K, MnF₂, MnO and MnTe, and NiO and Fe₂O₃ with a U, came out at 0.7 to 1.4 times their measured conductivities, but Cr₂O₃ at 3.4 times.", "The conductivity would be 71% higher without four-phonon scattering, and unchanged in the relaxation-time approximation.", "Our own correction for the longest sound waves, which phono3py's mesh samples poorly, gives 8% of the conductivity.", "The grains' walls are taken to scatter every phonon. The conductivity in grains includes 0.35 W/(m K) of tunnelling, which was calculated again with the walls' scattering added to the modes' widths. The values by axis within one grain include tunnelling.", "Tunnelling isn't calculated again for the mean values without four-phonon scattering and with one isotope of each element, but is held at 0.35 W/(m K).", "By the fitted force constants, the lowest optical mode at Γ is 42 cm⁻¹, moving the atoms mostly perpendicular to c, with 100% of its kinetic energy on O; and the lowest mode of the waves that double the cell, at q = (0, 0, 3/2), is 42 cm⁻¹, moving the atoms mostly perpendicular to c, with 48% of its kinetic energy on Se, 31% on O and 21% on Mn. A mode can be low because its atoms are heavy, so these shares needn't show which atom is held most loosely.", "At 300 K its phonons are strongly damped. Heat then also shifts their frequencies, which is left out, and can change the value by a third or more.", "A separate calculation of its harmonic spectrum, by frozen waves, found no imaginary mode at its own wavevectors."]}, "run_times": {"this_property": ["Drawing of randomly displaced supercells: 2 s on 4 vCPUs (Intel Xeon).", "r²SCAN+U single point, 52 runs (spin-polarised): from 13 s (66 atoms, 4 k-points) to 77 s (110 atoms, 6 k-points) on 16 vCPUs, summing to 26 min.", "PBEsol+U single point (22 atoms, 36 k-points, spin-polarised): 21 s on 4 vCPUs (Intel Xeon).", "PBEsol+U single point (22 atoms, 120 k-points, spin-polarised): 15 s on 16 vCPUs (AMD EPYC).", "PBEsol+U relaxation (22 atoms, 36 k-points, spin-polarised, 6 steps): 17 s on 16 vCPUs (Intel Xeon).", "PBEsol+U single point with band energies, 3 runs (22 atoms, 120 k-points, spin-polarised): from 21 s (bands at 20 k-points) to 45 s (bands at 51 k-points) on 16 vCPUs (AMD EPYC), summing to 99 s.", "PBEsol+U DFPT permittivity and Born charges with their ground state (22 atoms, 36 k-points, further k-points of its own for the field's response, spin-polarised): 71 s on 16 vCPUs (AMD EPYC).", "phono3py and FourPhonon, phonon Boltzmann transport with three-phonon scattering and randomly sampled four-phonon processes, after a fit of force constants to given forces (11 atoms, 729 three-phonon q-points): 3.5 min on 16 vCPUs (AMD EPYC).", "Together these used 8.8 vCPU-hours."]}}